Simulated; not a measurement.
{"formula": "Co3AlC", "space_group": "Pm-3m", "property": "phonon-limited electrical resistivity", "method": {"name": "An attempt at harmonic phonons and their coupling to the electrons by linear response in r²SCAN, without spin–orbit coupling, and then at the Boltzmann equation, whose result our own script scales to the converged plasma energy", "program": "dft", "known_error": "In our tests it gave 0.35 to 1.6 times the measured resistivities of 37 compounds, and typically 0.85 times."}, "notes": ["The remaining notes are on the crystal's structure and ground state.", "r²SCAN puts the magnetic metals Cr, Fe and Co too low in energy beside many of their compounds, so one that has been made can seem unstable, most of all where that element is among its competing phases.", "r²SCAN can give a metal moments that are too large, or that the real one lacks, and can choose the wrong order."], "caution": "Some of these results are doubtful; see the notes after them.", "structure": {"cell": {"a": 3.718}, "sites": [["Co", "3c", 0, 0.5, 0.5], ["Al", "1a", 0, 0, 0], ["C", "1b", 0.5, 0.5, 0.5]], "relaxed_in": "r²SCAN", "starting_structure": "a calculated one from the Materials Project"}, "values": {"resistivity_300K_microohm_cm": null}, "ground_state": {"method": "r²SCAN", "program": "dft", "energy_above_hull_meV_per_atom": 112, "magnetic_order": "ferromagnetic"}, "notes_on_the_results": {"notes": ["No value is given. The ground state has moments, which a run in PBEsol didn't keep, and this calculation is of the crystal without them.", "It is a semimetal or a poor metal, with a plasma energy of 1.2 eV in r²SCAN, whose few carriers depend too much on the functional and the mesh. The run's numbers follow all the same. They may be far off.", "The DFT code relaxed the crystal again in r²SCAN, where its volume is 2.6% smaller. Linear response gave its harmonic phonons and their coupling to the electrons, on a mesh that stands for a supercell 13 Å wide. The electrons' smearing of 0.4 eV, with which the phonons were calculated, can hide a weak charge-density wave. For the sums over the Fermi surface, the phonons and their coupling were interpolated onto a much denser mesh.", "By the Boltzmann equation, phonons give a perfect crystal 55.5 μΩ cm at 300 K.", "Carriers, in r²SCAN: a plasma energy of 1.24 eV, 0.34 states per eV per atom at the Fermi level, and a root mean square speed of 0.13 × 10⁶ m/s.", "Scattering: λ = 0.08, and λ_tr = 0.09 with each collision counted by how much it turns the current. Half of λ_tr comes from phonons under 12.4 meV. The lifetime, by Drude's formula, is 57.0 fs.", "In μΩ cm, the resistivity is 1207 λ_tr over the square of the plasma energy in eV, times 0.92 for how fully 300 K excites the phonons, and times 0.86 for the rest: the current favours the states that scatter least, and the bands change within kT of the Fermi level. With only the temperature and the phonons' excitation changed, as in Ziman's formula, it rises by 0.375% per K at 300 K, and falls to 8.99 μΩ cm at 77 K, where that formula errs high. Half of the resistivity at 77 K comes from phonons under 10.4 meV.", "The mean free path, weighted by the current, is 8.53 nm. A square wire 8 nm wide along an edge of the cubic cell would have 112 μΩ cm, if its walls scatter every electron diffusely. Wires in other directions may differ: in our two tests on cubic metals, they gave up to 7% more in NiAl, and about twice as much in ReO₃.", "By Drude's formula, the resistivity is scaled from the plasma energy on the Fermi surface's mesh to the converged one. The mean free path isn't scaled, and its change with the mesh isn't given. With an eighth of the points on the mesh for the Fermi surface, the resistivity comes out within 1%, and the wire's differs by 1%. The density of states on the mesh for the Fermi surface is 3% above the converged one, so λ is probably about as much too high. The figure that is given for the states at the Fermi level is the converged one, and not the mesh's. The phonons' own mesh wasn't refined."]}, "run_times": {"this_property": ["r²SCAN single point, 2 runs (5 atoms): 4 s (256 k-points) and 6 s (2,048 k-points) on 4 vCPUs (AMD EPYC).", "r²SCAN relaxation (5 atoms, 686 k-points, 6 steps): 8 s on 4 vCPUs (AMD EPYC).", "r²SCAN DFPT electron–phonon coupling with its ground state, Boltzmann resistivity and Eliashberg equations (5 atoms, 864 k-points, 32-point q-mesh, 16,384-point fine k- and q-mesh): 8.3 min on 16 vCPUs (AMD EPYC).", "Together these used 2.2 vCPU-hours."]}}